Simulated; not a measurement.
{"formula": "Ni5Pt6Ga", "space_group": "Cmmm", "property": "plasma frequency and Fermi velocity", "method": {"name": "r²SCAN", "program": "The DFT code and BoltzTraP2 26.3.1", "known_error": "In our tests on 28 metals, its plasma frequencies missed the measured ones by 13% in the median and were mostly too high, most of all in the magnets Fe and FeSn, at 1.7 and 2.6 times the measured."}, "notes": ["BoltzTraP2 interpolated the bands from 4170 irreducible k-points. The sums over the Fermi surface are at 300 K, without spin–orbit coupling. The plasma frequency is Drude's, unscreened. All electrons are taken to have one mean free path λ, which isn't calculated. Correlations that make electrons heavier are left out.", "These are the figures of the magnetic order that is given, and can change much with that order.", "The remaining notes are on the crystal's structure and ground state.", "r²SCAN can give a metal moments that are too large, or that the real one lacks, and can choose the wrong order."], "structure": {"cell": {"a": 3.875, "b": 11.594, "c": 7.129}, "sites": [["Ni", "2a", 0, 0, 0], ["Ni", "4i", 0, 0.3331, 0], ["Ni", "4j", 0, 0.331, 0.5], ["Pt", "4l", 0, 0.5, 0.2463], ["Pt", "8n", 0, 0.1675, 0.2492], ["Ga", "2d", 0, 0, 0.5]], "relaxed_in": "r²SCAN", "starting_structure": "a calculated one from the Alexandria database"}, "values": {"plasma_frequency_eV": 5.18, "rms_fermi_velocity_1e5_m_per_s": 4.04, "resistivity_times_mean_free_path_1e-16_ohm_m2": 9.95, "lowest_plasma_frequency_eV": 5.03, "highest_plasma_frequency_eV": 5.48, "resistivity_times_mean_free_path_along_best_axis_1e-16_ohm_m2": 8.57, "resistivity_times_mean_free_path_along_worst_axis_1e-16_ohm_m2": 11.1, "spin_polarisation_of_current_percent": 55}, "ground_state": {"method": "r²SCAN", "program": "dft", "energy_above_hull_meV_per_atom": 5, "magnetic_order": "ferromagnetic"}, "notes_on_the_results": {"notes": ["The plasma frequency is 5.48 eV along a, 5.03 along c and 5.03 along b, with a root mean square of 5.18.", "The resistivity times λ is 8.57 × 10⁻¹⁶ Ω m² along a, 10.5 along b and 11.1 along c, with a harmonic mean of 9.95.", "The mean plasma frequency is 4.56 eV for the majority spin and 2.46 eV for the minority spin, which add in squares. In these sums the two spins have 0.16 and 0.68 states per eV and atom, with root-mean-square velocities of 8.22 and 2.12 × 10⁵ m/s. With one relaxation time, the current's spin polarisation is 55%, in favour of the majority spin."]}, "run_times": {"this_property": ["r²SCAN single point with band energies, 24 runs (12 atoms, 600 k-points, spin-polarised): from 25 s to 2.1 min (both of those: bands at 347 k-points) on 16 vCPUs, summing to 19 min.", "BoltzTraP2, band interpolation and Boltzmann transport, 4 runs (12 atoms): from 45 s (22 bands, 1,463 irreducible k-points) to 57 s (22 bands, 99 irreducible k-points) on 4 vCPUs (Intel Xeon), summing to 3.4 min.", "BoltzTraP2, band interpolation and Boltzmann transport (12 atoms, 22 bands, 4,170 irreducible k-points): 75 s on 32 vCPUs (AMD EPYC).", "Together these used 6.0 vCPU-hours."]}}